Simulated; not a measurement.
{"series": "Capture at the levels of Sc_Si–v_Si in 4H-SiC", "what_changes": "the charge", "about": "These values are gathered from the members' own records, and the series may have further members that aren't given here. A pair of members is compared in the methods that have both. The methods disagree on it if two put it in opposite orders, each by more than any stated margin, and it's otherwise too close to tell if one is within that margin. Signs are counted likewise. A percentage is null where the mean size is within the margin. Agreement between methods doesn't show that they're right.", "quantities": [{"quantity": "the level above the valence band, in eV", "methods_and_checks": ["DFT, in supercells of 120 to 224 sites, with the screened hybrid HSE06, r²SCAN with 1/ε∞ of exact exchange (DD-r²SCAN), the middle-range hybrid HISS and plain r²SCAN. Each has its own band edges and its own curves, along the line between the two charges' minima. A small v is a vacancy. HSE06's levels passed their lab check, missing 55 measured ones, mostly in Si, Ge and GaN, by 0.13 eV on average (10% of the gap), while HISS's and r²SCAN's failed it. HSE06's differences within a host missed by 0.14 eV, nearly their own mean size, its only three in oxides were about 0.4 eV too shallow, and no gate oxide or silicon nitride was checked."], "members": [{"member": "(0/-1)", "note": "It lies on the quasi-cubic site of Si and the quasi-cubic site of Si. Its own record has further notes. The search for starts, in HSE06 or r²SCAN, met a state well under its own lowest Sc_Si–v_Si(0), at this charge or another, in which the host had rearranged further or another defect had formed. That state wasn't taken as a start. The search for starts, in HSE06 or r²SCAN, met a state well under its own lowest Sc_Si–v_Si(-1), at this charge or another, in which the host had rearranged further or another defect had formed. That state wasn't taken as a start.", "HSE06": 1.17, "DD-r²SCAN": 1.32, "HISS": 1.48, "r²SCAN": 0.81}, {"member": "(-2/-3)", "note": "It lies on the hexagonal site of Si and the quasi-cubic site of Si. Its own record has further notes. The search for starts, in HSE06 or r²SCAN, met a state well under its own lowest Sc_Si–v_Si(-2), at this charge or another, in which the host had rearranged further or another defect had formed. That state wasn't taken as a start. The search for starts, in HSE06 or r²SCAN, met a state well under its own lowest Sc_Si–v_Si(-3), at this charge or another, in which the host had rearranged further or another defect had formed. That state wasn't taken as a start.", "HSE06": 2.6, "DD-r²SCAN": 2.8, "HISS": 2.99, "r²SCAN": 2.23}], "agreement": {"margin": 0.03, "all methods": {"on_each_member's_sign": {"agree": 2, "disagree": 0}, "on_each_pair's_order": {"agree": 1, "disagree": 0}}, "DD-r²SCAN against HSE06": {"on_each_member's_sign": {"agree": 2, "disagree": 0}, "on_each_pair's_order": {"agree": 1, "disagree": 0}, "mean_difference": 0.175, "mean_absolute_difference_as_percent_of_the_mean_size": 9.3, "mean_absolute_difference_in_changes_between_members_as_percent_of_their_mean_size": 3.5}, "HISS against HSE06": {"on_each_member's_sign": {"agree": 2, "disagree": 0}, "on_each_pair's_order": {"agree": 1, "disagree": 0}, "mean_difference": 0.35, "mean_absolute_difference_as_percent_of_the_mean_size": 18.6, "mean_absolute_difference_in_changes_between_members_as_percent_of_their_mean_size": 5.6}, "r²SCAN against HSE06": {"on_each_member's_sign": {"agree": 2, "disagree": 0}, "on_each_pair's_order": {"agree": 1, "disagree": 0}, "mean_difference": -0.365, "mean_absolute_difference_as_percent_of_the_mean_size": 19.4, "mean_absolute_difference_in_changes_between_members_as_percent_of_their_mean_size": 0.7}}}, {"quantity": "the mean of the two charges' relaxation energies, in eV", "methods_and_checks": ["DFT, in supercells of 120 to 224 sites, with the screened hybrid HSE06, r²SCAN with 1/ε∞ of exact exchange (DD-r²SCAN), the middle-range hybrid HISS and plain r²SCAN. Each has its own band edges and its own curves, along the line between the two charges' minima. A small v is a vacancy. These missed their lab check: 20 in HSE06, mostly in GaN, were too large by 0.17 eV on average (53% of their mean), as an offset and not a factor, though changes within a host were good to 28%."], "members": [{"member": "(0/-1)", "note": "It lies on the quasi-cubic site of Si and the quasi-cubic site of Si. Its own record has further notes.", "HSE06": 0.4, "DD-r²SCAN": 0.47, "HISS": 0.53, "r²SCAN": 0.38}, {"member": "(-2/-3)", "note": "It lies on the hexagonal site of Si and the quasi-cubic site of Si. Its own record has further notes.", "HSE06": 0.39, "DD-r²SCAN": 0.39, "HISS": 0.48, "r²SCAN": 0.36}], "agreement": {"margin": 0.03, "all methods": {"on_each_member's_sign": {"agree": 2, "disagree": 0}, "on_each_pair's_order": {"agree": 0, "disagree": 0, "too_close_to_tell": 1}}, "DD-r²SCAN against HSE06": {"on_each_member's_sign": {"agree": 2, "disagree": 0}, "on_each_pair's_order": {"agree": 0, "disagree": 0, "too_close_to_tell": 1}, "mean_difference": 0.035, "mean_absolute_difference_as_percent_of_the_mean_size": 8.9, "mean_absolute_difference_in_changes_between_members_as_percent_of_their_mean_size": null}, "HISS against HSE06": {"on_each_member's_sign": {"agree": 2, "disagree": 0}, "on_each_pair's_order": {"agree": 0, "disagree": 0, "too_close_to_tell": 1}, "mean_difference": 0.11, "mean_absolute_difference_as_percent_of_the_mean_size": 27.8, "mean_absolute_difference_in_changes_between_members_as_percent_of_their_mean_size": null}, "r²SCAN against HSE06": {"on_each_member's_sign": {"agree": 2, "disagree": 0}, "on_each_pair's_order": {"agree": 0, "disagree": 0, "too_close_to_tell": 1}, "mean_difference": -0.025, "mean_absolute_difference_as_percent_of_the_mean_size": 6.3, "mean_absolute_difference_in_changes_between_members_as_percent_of_their_mean_size": null}}}]}